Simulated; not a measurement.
{"formula": "BaSn5", "space_group": "P6/mmm", "property": "the elastic constants, and the bulk, shear and Young's moduli, in a hybrid", "method": {"name": "small strains in a hybrid, starting from the crystal as relaxed in r²SCAN0", "program": "dft", "run_in": "r²SCAN0", "as_run": ["There are no reliable elastic constants in r²SCAN0. The stiffness against some strain depends too strongly on the k-mesh. With 180 k-points on the coarse mesh in place of 100, some strain costs next to nothing, or lowers the energy."], "in_general": "The crystal is strained slightly along each independent direction, in the hybrid that relaxed it and its own magnetic order. Each cell's atoms are relaxed on a coarse k-mesh, and r²SCAN's change of stress on a fine one corrects for that, except in a magnetic or correlated insulator, or where a strain nearly closes r²SCAN's gap. The moduli are Hill's means at 0 K. The DFT code relaxes the crystal and each strained cell's atoms, and gives the stresses. Our own scripts combine them and fit the constants.", "caveats": ["Those differ slightly, which adds to the error of any difference between the runs, and can by itself fail a check."]}, "caution": "Some of these results are doubtful; see the notes after them.", "structure": {"cell": {"a": 5.319, "c": 7.252}, "sites": [["Ba", "1a", 0, 0, 0], ["Sn", "1b", 0, 0, 0.5], ["Sn", "4h", "1/3", "2/3", 0.295]], "relaxed_in": "r²SCAN0", "starting_structure": "a calculated one from the Materials Project"}, "values": {"bulk_modulus_in_GPa": null, "shear_modulus_in_GPa": null, "Young's_modulus_in_GPa": null}, "notes_on_the_results": {"notes": ["There are no reliable elastic constants in r²SCAN0. The stiffness against some strain depends too strongly on the k-mesh. With 180 k-points on the coarse mesh in place of 100, some strain costs next to nothing, or lowers the energy.", "A linear fit to the stresses all the same gives, in GPa, C₁₁ = 82.9, C₁₂ = 63.6, C₁₃ = 12.3, C₃₃ = 72.0, C₄₄ = 25.2 (atoms relaxed under strains of about 2%, x along a and y in the plane of a and b). Hill's mean of those gives a bulk modulus of 44.3 GPa and a shear modulus of 19.0 GPa. These numbers may be far off, and don't count as results."]}, "run_times": {"this_calculation": ["r²SCAN relaxation in a fixed cell for the elastic constants, 5 runs (6 atoms, 1,690 k-points): from 18 s (4 steps) to 1.8 min (7 steps) on 16 vCPUs, summing to 4.4 min.", "r²SCAN0 relaxation in a fixed cell for the elastic constants, 4 runs (6 atoms, 100 k-points): from 1.7 min (3 steps) to 6.9 min (6 steps) on 16 vCPUs, summing to 17 min.", "r²SCAN single point for the elastic constants, 8 runs (6 atoms): from 7 s to 12 s (both of those: 180 k-points) on 4 vCPUs (Intel Xeon), summing to 73 s.", "r²SCAN single point for the elastic constants, 2 runs (6 atoms, 1,690 k-points): 28 s each on 4 vCPUs (Intel Xeon).", "r²SCAN single point for the elastic constants, 2 runs (6 atoms, 1,690 k-points): 35 to 36 s each on 16 vCPUs (Intel Xeon).", "r²SCAN0 single point for the elastic constants, 4 runs (6 atoms, 180 k-points): 34 s to 3.1 min each on 16 vCPUs, summing to 6.8 min.", "Together these used 8.0 vCPU-hours."]}}